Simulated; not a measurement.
{"formula": "YInVCl6", "space_group": "P-31c", "property": "refractive index and optical absorption", "method": {"name": "r²SCAN+U+rVV10 by independent particles, moved to HSE06's gap, without excitons, local fields, phonons or spin–orbit coupling", "program": "dft", "known_error": "We have no test on magnets, and in our tests on 54 other crystals with direct gaps over 1.2 eV, it missed the refractive index measured below the gap by 3% on average."}, "notes": ["In a magnet one shift for all transitions is crude, and those within an ion's own shell, which colour many such crystals, are missing.", "Spin–orbit coupling, which is left out, may change the gap and this spectrum.", "The onsets share the error of HSE06's gap. In our tests on 44 magnetic insulators of 3d metals, HSE06 missed the measured gap, mostly an edge of absorption, by 0.7 eV on average, and was usually too wide.", "Coordinates of k are in the reciprocal axes of the conventional cell.", "The remaining notes are on the crystal's structure and ground state.", "In our tests on five chlorides and bromides, the gap in r²SCAN with a U was up to 1.5 eV too narrow.", "r²SCAN+U+rVV10 can choose the wrong magnetic order, or give one to a crystal that really has none."], "caution": "The crystal's structure or ground state is in some doubt; see the notes after the results.", "structure": {"cell": {"a": 6.641, "c": 13.663}, "sites": [["Y", "2c", "1/3", "2/3", 0.25], ["In", "2b", 0, 0, 0], ["V", "2d", "2/3", "1/3", 0.25], ["Cl", "12i", 0.0157, 0.3756, 0.6424]], "relaxed_in": "r²SCAN+U+rVV10 (U = 1 eV on V)", "starting_structure": "a calculated one from the Alexandria database"}, "values": {"refractive_index_at_long_wavelengths": 1.84, "electronic_permittivity": 3.38, "refractive_index_at_589_nm": 1.89, "birefringence_at_long_wavelengths": 0.003, "birefringence_at_589_nm": 0.005, "abbe_number": 23, "onset_of_direct_absorption_at_1_per_μm_eV": 3.94, "onset_above_band_gap_eV": 0.08, "onset_of_direct_absorption_at_10_per_μm_eV": 4.91, "direct_absorption_at_589_nm_per_μm": 0, "efficiency_of_an_ideal_solar_cell_0.5_μm_thick_by_direct_absorption_percent": 0.1}, "ground_state": {"method": "r²SCAN+U+rVV10", "program": "dft", "energy_above_hull_meV_per_atom": 40, "magnetic_order": "antiferromagnetic", "kind_of_order_is_decided_in_this_method": false}, "notes_on_the_results": {"notes": ["Every transition is moved up by 0.84 eV, which makes the least direct gap 3.90 eV, as in HSE06. The band gap in HSE06 is 3.86 eV, and without phonons nothing is absorbed between the two.", "The transition across r²SCAN+U+rVV10's least direct gap, at a point near k = (0.33, 0.33, 0.44), is forbidden or nearly so: its Kane energy 2|p|²/m is under 0.01 eV. The first transition at that point whose mean Kane energy is 1 eV or more lies 1.20 eV higher.", "The polarisations' onsets lie close together: their spread, from where one reaches 1 per μm to where all do, is 0.01 eV.", "Up to 11 eV, the mean ε₂, smoothed by 0.1 eV, has 5 peaks, of which the lowest in energy and the most prominent are 0.76 at 4.2 eV, 3.3 at 5.2 eV, 4.1 at 7.0 eV and 3.6 at 9.2 eV.", "The remaining notes are on the crystal's structure and ground state.", "The magnetic order is undecided, since the lowest states are too close to rank with confidence.", "The gap depends on the order: in r²SCAN+U+rVV10 and on the same k-points, another state, with a net moment of 3.0 μB per formula unit, has a gap that is 0.17 eV narrower."]}, "run_times": {"this_property": ["HSE06 single point with band energies (18 atoms, 12 k-points, bands at 5 k-points, spin-polarised): 47 s on 16 vCPUs (AMD EPYC).", "r²SCAN+U+rVV10 single point with independent-particle optics (18 atoms, 108 k-points, 191 bands, k·p interpolation between the k-points, spin-polarised): 2.5 min on 16 vCPUs (Intel Xeon).", "r²SCAN+U+rVV10 single point with independent-particle optics (18 atoms, 108 k-points, 1 k-point for the optics, 59 empty bands, spin-polarised): 81 s on 16 vCPUs (Intel Xeon).", "Together these used 74 vCPU-minutes."]}}